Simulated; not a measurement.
{"formula": "BiInWO6", "space_group": "P-31c", "property": "Seebeck coefficient against doping and temperature", "of": {"carriers": "electrons"}, "method": {"name": "Boltzmann equation at a constant relaxation time, on r²SCAN's bands with spin–orbit coupling", "program": "The DFT code and BoltzTraP2 26.3.1", "known_error": "In our only tests with gaps over 1 eV in r²SCAN, on three oxides and TiCoSb, whose gaps reach 2.2 eV, it fell short of all 14 measured coefficients, typically by a third. Our checks add no k-points between the lines that a note describes, so a value can occasionally be off by several times what they show, above all where many bands cross near an edge, as in a supercell."}, "notes": ["Each mass is that of one parabolic band with as many electrons and the same conductivity or Seebeck coefficient.", "The values without an axis are for grains of all orientations side by side.", "While one sign of carrier conducts, the coefficient depends on how the relaxation time changes with energy, and not on its length. The second set of values has scattering in proportion to the density of states, which in doped crystals missed measurements by more, nearly always falling short, and sometimes had the wrong sign.", "The highest power factor is sought among the dopings of 10¹⁷ to 10²¹ per cm³ that give the coefficient the carriers' own sign, and leave the Fermi level within 0.5 eV of the gap.", "Doping only moves the Fermi level in the static crystal's bands, which is crude at 10²¹ per cm³. Phonon drag and polarons are left out, and whether the crystal can be so doped or so heated isn't calculated.", "The remaining notes are on the crystal's structure and ground state.", "The gap in r²SCAN is typically 20 to 30% too narrow, by our tests.", "With spin–orbit coupling a gap in r²SCAN is usually too narrow, so it needn't be nearer the real one than the gap without."], "values": {"net_doping_per_cm3": [1e+18, 1e+19, 1e+20, 1e+21], "seebeck_coefficient_microvolt_per_K": {"300 K": [-529, -332, -152, -42], "600 K": [-622, -424, -232, -78], "900 K": [-674, -476, -281, -106]}, "seebeck_coefficient_with_scattering_by_density_of_states_microvolt_per_K": {"300 K": [-479, -283, -108, -4], "600 K": [-564, -367, -176, -20], "900 K": [-613, -415, -220, -45]}, "seebeck_coefficient_by_axis_microvolt_per_K": {"a": {"300 K": [-529, -332, -152, -42], "600 K": [-621, -424, -232, -78], "900 K": [-675, -477, -282, -108]}, "c": {"300 K": [-529, -332, -152, -44], "600 K": [-622, -425, -233, -78], "900 K": [-674, -476, -281, -104]}}, "conductivity_over_relaxation_time_1e18_per_ohm_m_s": {"300 K": [0.045, 0.45, 4.3, 33], "600 K": [0.04, 0.4, 3.9, 30], "900 K": [0.034, 0.34, 3.3, 26]}, "conductivity_over_relaxation_time_by_axis_1e18_per_ohm_m_s": {"a": {"300 K": [0.048, 0.48, 4.6, 35], "600 K": [0.043, 0.43, 4.1, 32], "900 K": [0.036, 0.36, 3.5, 27]}, "c": {"300 K": [0.039, 0.39, 3.8, 29], "600 K": [0.035, 0.35, 3.4, 27], "900 K": [0.03, 0.3, 2.9, 23]}}, "undoped_seebeck_coefficient_microvolt_per_K": {"900 K": 68}, "undoped_seebeck_coefficient_with_scattering_by_density_of_states_microvolt_per_K": {"900 K": 626}, "undoped_seebeck_coefficient_by_axis_microvolt_per_K": {"a": {"900 K": 18}, "c": {"900 K": 170}}, "undoped_conductivity_over_relaxation_time_1e18_per_ohm_m_s": {"900 K": 0.00033}, "undoped_conductivity_over_relaxation_time_by_axis_1e18_per_ohm_m_s": {"a": {"900 K": 0.00034}, "c": {"900 K": 0.00033}}, "undoped_carriers_of_each_sign_per_cm3": {"900 K": 4300000000000000.0}, "fermi_level_above_the_conduction_band_bottom_eV": {"300 K": [-0.09, -0.03, 0.05, 0.23], "600 K": [-0.25, -0.13, 0.01, 0.21], "900 K": [-0.43, -0.25, -0.06, 0.18]}, "conductivity_mass_in_electron_masses": {"300 K": [0.63, 0.63, 0.65, 0.85], "600 K": [0.7, 0.7, 0.72, 0.94], "900 K": [0.83, 0.83, 0.85, 1.1]}, "seebeck_mass_in_electron_masses": {"300 K": [1.3, 1.3, 1.3, 1.4], "600 K": [1.4, 1.4, 1.4, 1.4], "900 K": [1.4, 1.4, 1.4, 1.3]}, "highest_power_factor_over_relaxation_time_1e10_W_per_m_K2_s": {"300 K": 10, "600 K": 25, "900 K": 36}, "doping_at_that_power_factor_per_cm3": {"300 K": 1e+20, "600 K": 3e+20, "900 K": 4e+20}, "seebeck_coefficient_at_that_power_factor_microvolt_per_K": {"300 K": -136, "600 K": -150, "900 K": -169}, "gap_of_these_bands_eV": 1.59}, "structure": {"cell": {"a": 5.405, "c": 9.709}, "sites": [["Bi", "2b", 0, 0, 0], ["In", "2c", "1/3", "2/3", 0.25], ["W", "2d", "2/3", "1/3", 0.25], ["O", "12i", 0.0318, 0.3796, 0.6382]], "relaxed_in": "r²SCAN", "starting_structure": "a calculated one from the Alexandria database"}, "ground_state": {"method": "r²SCAN", "program": "dft", "energy_above_hull_meV_per_atom": 86, "magnetic_order": "none"}, "notes_on_the_results": {"notes": ["The bands have a gap of 1.59 eV, against a gap of 1.77 eV without spin–orbit coupling.", "Within 0.3 eV of their bottom, the conduction bands have minima at M (3 valleys) and at Γ (one valley, 0.24 eV higher). Valleys with a barrier of under 15 meV between them count as one. Where two bands cross, the interpolation can make the crossing look like a valley.", "The sums count the calculated bands' states within 1.2 eV of the band edges, with BoltzTraP2's limit on the Fermi function's argument (fd._FD_XMAX) set to 60. For the second set, our script finds the mean squared velocity at each energy in bins of 0.005 meV, on up to eight randomly shifted k-meshes.", "BoltzTraP2 interpolated the bands from 266 k-points that symmetry leaves distinct, and misses further points near the edges by about 1 meV. The crystal's lattice planes lie up to 9.7 Å apart, so each k-point near a band edge was put on a line of 16 across the zone, at right angles to those planes. As a check, the sums were repeated with lines of half as many, and with a Fourier series that is smoother from one line to the next, each time with other random shifts. That changes the given tables of Seebeck coefficients and conductivities by 2% or less, with a coefficient's size taken as at least 86 μV/K and at most 500.", "The undoped values hang on the gap, and the coefficient above all on the assumption that electrons and holes have the same relaxation time. At 900 K they hold only for a perfect crystal, since a real one's defects can outnumber so few carriers. At 300 and 600 K so few carriers cross the gap that they aren't given."]}, "run_times": {"this_property": ["r²SCAN+SOC single point with band energies, 3 runs (18 atoms, 48 k-points): from 10 s (bands at 28 k-points) to 36 s (bands at 93 k-points) on 16 vCPUs (AMD EPYC), summing to 56 s.", "r²SCAN+SOC single point with band energies (18 atoms, 48 k-points, bands at 178 k-points): 95 s on 16 vCPUs (Intel Xeon).", "BoltzTraP2, band interpolation and Boltzmann transport, 3 runs (18 atoms, 8 bands): from 7 s (162 irreducible k-points) to 8 s (266 irreducible k-points) on 4 vCPUs (AMD EPYC), summing to 23 s.", "BoltzTraP2, band interpolation and search for valleys (18 atoms, 8 bands, 94 irreducible k-points): 2 s on 4 vCPUs (Intel Xeon).", "Together these used 42 vCPU-minutes."]}}